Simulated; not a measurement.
{"formula": "Fe3(BO3)F3", "space_group": "P6_3/m", "property": "effective masses", "method": {"name": "r²SCAN+U without spin–orbit coupling or phonons, as the bare bands' conductivity masses, averaged over each edge's carriers at 300 K", "program": "The DFT code and BoltzTraP2 26.3.1"}, "notes": ["A carrier's mass is the harmonic mean over directions.", "The distance to the next band is the least at one k-point, among the states within 0.1 eV of the edge.", "The moments are held in their order, which a real crystal may have lost at 300 K. Another order, even of nearly the same energy, can halve or double a heavy mass.", "Values are capped at 50 mₑ. A heavier mass is only rough, and the interpolation's noise can make it far too light.", "These masses can depend strongly on the U, and with the same U two codes differed by a quarter in one of our tests. Real carriers in such a crystal may hop as small polarons, which are left out.", "The remaining notes are on the crystal's structure and ground state.", "In our tests on oxides, the gap in r²SCAN with a U missed measured ones by 0.5 eV on average, and was about as often too wide as too narrow.", "r²SCAN+U can choose the wrong magnetic order, or give one to a crystal that really has none."], "caution": "Some of these results are doubtful; see the notes after them.", "values": {"electron_mass_mₑ": 0.53, "electron_masses_by_direction_mₑ": {"in the ab plane": 0.61, "along c": 0.43}, "electron_density_of_states_mass_mₑ": 0.53, "effective_density_of_conduction_states_at_300_K_per_cm3": 9.8e+18, "conduction_bottom_at": "Γ", "distance_to_the_next_conduction_band_of_its_spin_eV": 0.38, "hole_mass_mₑ": 35, "hole_masses_by_direction_mₑ": {"in the ab plane": "over 50", "along c": 12}, "hole_density_of_states_mass_mₑ": 42, "effective_density_of_valence_states_at_300_K_per_cm3": 6.8e+21, "valence_top_at": "L", "distance_to_the_next_valence_band_of_its_spin_eV": 0.0}, "structure": {"cell": {"a": 8.887, "c": 3.342}, "sites": [["Fe", "6h", 0.3691, 0.0306, 0.25], ["B", "2c", "1/3", "2/3", 0.25], ["O", "6h", 0.1553, 0.6007, 0.25], ["F", "6h", 0.2947, 0.2064, 0.25]], "relaxed_in": "r²SCAN+U (U = 2.5 eV on Fe)", "starting_structure": "a calculated one from the Open Quantum Materials Database"}, "ground_state": {"method": "r²SCAN+U", "program": "dft", "energy_above_hull_meV_per_atom": 0, "magnetic_order": "antiferromagnetic"}, "notes_on_the_results": {"notes": ["Holes, whose edge lies at L: 1100 mₑ in the ab plane and 12.0 along c, with a harmonic mean of 35.2. Their density-of-states mass, with all bands and valleys, is 41.9 mₑ. Two bands of one spin meet at the edge.", "The remaining notes are on the crystal's structure and ground state.", "The lowest calculated mixture of competing phases rests on the fitted energy of Fe, with which that metal's compounds are usually off by 0.1 eV for each of its atoms, and seldom by over 0.3. Alloys and other metal-rich compounds of Fe are left out in r²SCAN+U, and one of them might lower the mixture."], "on_the_method": {"known_error": "We have no test on magnets or on bands as narrow as its holes', whose masses depend strongly on the functional and the U, and whose real carriers often hop as small polarons."}}, "run_times": {"this_property": ["r²SCAN+U single point with band energies, 6 runs (20 atoms, 275 k-points, spin-polarised): from 16 s (bands at 1 k-point) to 69 s (bands at 320 k-points) on 16 vCPUs (AMD EPYC), summing to 4.0 min.", "BoltzTraP2, band interpolation and Boltzmann transport (20 atoms, 12 bands, 125 irreducible k-points): 7 s on 4 vCPUs (Intel Xeon).", "Together these used 64 vCPU-minutes."]}}